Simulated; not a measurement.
{"formula": "CaAu6Sn2", "space_group": "P4/mmm", "property": "optical response and colour of a metal", "method": {"name": "r²SCAN", "program": "dft", "known_error": "In our tests on 21 metals, its reflectance near 633 nm missed the measured one by 4 percentage points in the median, but by 19 to 28 in copper, TiN and AuAl₂, and in an earlier test by 38 in VN."}, "notes": ["The spectrum is that of independent particles, without local fields or spin–orbit coupling. The free electrons' damping isn't calculated, but taken as 0.1 eV. The transitions between bands are smeared by 0.1 eV, and their lifetimes, which would smooth peaks and dips, are left out.", "A reflectance is a flat surface's at normal incidence, and the colour is that of its mirror reflection in daylight. They and ε are means over polarisations. The film is free-standing and has that mean ε, and the sunlight is AM1.5G. The sphere is far smaller than the wavelength, and a value for a range is a mean over photon energy. The dip is the lowest clear local minimum from 390 to 750 nm, and its place is only rough.", "r²SCAN puts the filled d bands of Au too high, so any transitions from them begin too low, in a true metal by some tenths of an eV.", "The lowest plasmon is taken as the first energy at which ε₁ rises through zero with an ε₂ under 2, or under 5 if that zero is sharp. The strongest peak of energy loss can lie far higher. Over 8 eV ε₁ often grazes zero, so the plasmon can be many eV wide, and another zero could have counted. Its energy hasn't been tested against measurement."], "values": {"unscreened_plasma_energy_of_free_electrons_eV": 5.2, "least_unscreened_plasma_energy_over_polarisations_eV": 4.53, "polarisation_of_plasmon_and_onset": "across c", "lowest_plasmon_eV": 10.22, "interband_onset_eV": null, "reflectance_percent": {"450 nm": 64, "550 nm": 64, "633 nm": 59, "650 nm": 58}, "permittivity_at_633_nm": {"ε1": -1.7, "ε2": 24}, "dip_in_reflectance": {"wavelength_nm": 670, "reflectance_percent": 57}, "interband_ε2": {"0.5 eV": 37, "0.75 eV": 46, "1 eV": 47, "1.25 eV": 31, "1.5 eV": 21, "2 eV": 25, "3 eV": 9.7, "5 eV": 4.7}, "plasmonic_quality_−ε1/ε2_at_633_nm": 0.07, "colour_CIELAB": {"L*": 84, "a*": -2, "b*": 0, "C*": 2}, "sunlight_absorbed_by_an_opaque_piece_percent": 34, "daylight_through_a_10_nm_film_percent": 20, "width_of_hyperbolic_range_eV": 0.0, "absorption_of_a_small_sphere_in_water_um2_per_um3": {"400 to 700 nm": 17, "700 to 1350 nm": 5.3}, "mean_interband_ε2_from_800_to_2500_nm": 38}, "structure": {"cell": {"a": 4.734, "c": 8.676}, "sites": [["Ca", "1a", 0, 0, 0], ["Au", "1b", 0, 0, 0.5], ["Au", "1d", 0.5, 0.5, 0.5], ["Au", "4i", 0, 0.5, 0.3095], ["Sn", "2h", 0.5, 0.5, 0.1598]], "relaxed_in": "r²SCAN", "starting_structure": "a guess, made by putting other elements into a known structure and scaling its cell"}, "ground_state": {"method": "r²SCAN", "program": "dft", "energy_above_hull_meV_per_atom": 122, "magnetic_order": "none"}, "notes_on_the_results": {"notes": ["The free electrons' plasma energy is 5.20 eV (5.5 across c and 4.5 along c). The plasmon is given for light polarised across c, where the crystal conducts best. That polarisation's ε₁ first rises through zero at 1.67 eV, but with an ε₂ of 16 that is too damped to count as a plasmon. The lowest zero that is sharp, or has little loss, is the plasmon at 10.22 eV.", "Up to 8 eV, the mean ε₂ of the transitions between bands has local peaks of 59 at 0.9 eV and 25 at 2.0 eV. For light polarised across c, the ε₂ of the transitions between bands is already over 1 at 0.3 eV, the lowest energy that is looked at, so no onset is given. A clear window, in which it stays under 1 just above the plasmon, is looked for only where the plasmon lies under 5 eV.", "At 633 nm, by axis, ε is 2.5 + 26i across c and −10 + 20i along c. Depending on the polarisation, it reflects 56% across c and 65% along c, a contrast of 9 points.", "The absorption of a small sphere of it in water has no strong, clear peak between 0.5 and 5 eV, but rises to 98 μm² per μm³ by 5 eV. The sphere's plasmon needs ε₁ near −3.5 and a small ε₂.", "From 1.68 eV to 2.00 eV, ε₁ is negative for one polarisation and positive for another, and that is the widest of several such stretches. But to count as hyperbolic it has to be larger in size than ε₂ in both, and no such range is 0.05 eV wide. Within that stretch it comes nearest at 1.84 eV, where ε is 4.6 + 21i across c and −12 + 17i along c."]}, "run_times": {"this_property": ["r²SCAN single point with independent-particle optics (9 atoms, 294 k-points, 147-point k-mesh for the optics, 140 bands, k·p interpolation between the k-points): 60 s on 4 vCPUs (AMD EPYC)."]}}